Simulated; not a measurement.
{"formula": "RbK2NaI4", "space_group": "P2/m", "property": "Bader charges", "method": {"name": "r²SCAN+rVV10, with Bader's analysis of the density", "program": "our DFT code", "known_error": "In our tests on over 100 crystals, our DFT code's and VASP's mean charges of an element differed by 0.01 e in the median, and by about 0.3 e at most, in perchlorates, where our DFT code's match a calculation with all the electrons."}, "notes": ["A Bader charge is not an oxidation state: in a salt it's usually smaller, and in an alloy it also counts how the atoms share the space.", "Our own script averages the atoms' charges, and gives any maximum of the density on a bond between two like atoms of a non-metal or metalloid to those atoms.", "The values leave out spin–orbit coupling.", "The remaining notes are on the crystal's structure and ground state.", "The gap of a halide in r²SCAN+rVV10 is typically 25 to 35% too narrow, by our tests.", "With spin–orbit coupling a gap in r²SCAN+rVV10 is usually too narrow, so it needn't be nearer the real one than the gap without."], "structure": {"cell": {"a": 8.493, "b": 4.904, "c": 8.552, "beta": 109.3}, "sites": [["Rb", "1a", 0, 0, 0], ["K", "1e", 0.5, 0.5, 0], ["K", "1g", 0.5, 0, 0.5], ["Na", "1f", 0, 0.5, 0.5], ["I", "2m", 0.238, 0, 0.7304], ["I", "2n", 0.2489, 0.5, 0.2675]], "relaxed_in": "r²SCAN+rVV10", "starting_structure": "a calculated one from the Alexandria database"}, "values": {"mean_charges_e": {"Rb": 0.8, "K": 0.83, "Na": 0.88, "I": -0.84}, "mean_basin_volumes_Å3": {"Rb": 28.6, "K": 23.0, "Na": 11.5, "I": 62.3}}, "ground_state": {"method": "r²SCAN+rVV10", "program": "our DFT code", "energy_above_hull_meV_per_atom": 22, "magnetic_order": "none"}, "run_times": {"this_property": ["Our DFT code, r²SCAN+rVV10 single point with Bader charges (8 atoms, 120 k-points): 31 s on 4 vCPUs (Intel Xeon)."]}}